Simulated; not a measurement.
{"step": "Co(CO)4* → Co(CO)3* + CO*", "covered_by": "Si*, 18 in the cell, or 16.1 a nm²", "face": "CoSi₂(111)", "about": "Part of a network of reactions for the thermal atomic layer deposition of CoSi2 on itself. The slab was cut from the crystal at rev-vdW-DF2's lattice (a = 5.349 Å), and is 10.7 Å thick, with its lowest 50% of atoms held and Si outermost. In rev-vdW-DF2 it had the lowest surface energy of 18 endings of 9 low-index faces that aren't polar, each in its smallest cell, at chemical potentials midway between those of the film's equilibria with its two neighbouring solids. In rev-vdW-DF2's tests of this slab with Cl, CO and an adatom, a finer k-mesh than the energies' moved an energy of adsorption by up to 0.02 eV (1.6%), a wider cell (where the site was the same) by 0.01 eV (1.2%), and more held layers by 0.09 eV (7.5%), where the percentages are of those energies' mean size.", "method": "Plane-wave PAW DFT in our DFT code. rev-vdW-DF2 made the structures and vibrations, from starts that learned potentials proposed, and r²SCAN+rVV10, optB88-vdW and RPBE are single points on those structures. optB88-vdW is close kin to rev-vdW-DF2, so their agreement shows little. RPBE has no dispersion, so it binds large fragments too weakly, to the slab and to each other. A star marks what is adsorbed. Energies are electronic, with no zero-point energy unless they say so. PET-MAD ran with D3 dispersion. The slab is Co36Si72, with its lowest 54 atoms held, in a cell of 1.12 nm² by 30 Å, with a dipole correction. Its k-mesh is 2×2 shifted for structures and 3×3 shifted for energies, which are extrapolated from a Gaussian smearing of 0.2 eV. Each energy had a search for lower electronic states. rev-vdW-DF2's also tested for a magnet, and the other methods have spin only where it found one. In a bond or a structure the slab's atoms are marked (s) and the layer's (l), and z is from the slab's highest atom under the layer alone. Atoms count as bonded within 1.22 times the sum of their covalent radii plus 0.1 Å, and hollows of different stacking aren't told apart. Wavenumbers are with the slab held still, so by the reduced mass the stretch of a bond to one of its atoms is too low, by up to about half where that atom is much the lighter. The layer is held still too, so the stretch of a heavy atom's bond to one of its light atoms can be several times too low. The layer serves as the surface. Its atoms stay near their places in the lowest arrangement found in which all touch the slab, and none of the slab's moves by over about 1.8 Å. Each energy is taken against that layer alone. Whatever the equation names is added to the whole layer. Whether such a layer would form, or last at a process's temperature, isn't tested here. Each reactant and product is at its lowest found, in a cell of its own with the whole layer.", "the_layer_alone_in_rev-vdW-DF2": {"copies_by_their_bonds": {"Si to 1 Si": 9, "Si to 1 Co and 3 Si": 9}, "contacts_of_bonding_length_between_copies": {"Si–Si": 27}}, "search": "The learned potential PET-MAD began 18 scans and 40 guesses with the bonds half made, and refined the lowest. DFT tried 4 of its lowest paths, and a lower one may exist. Moves between sites are taken to be faster than the step.", "known_errors": ["Against 15 barriers of small molecules on Ru, Rh, Ir and NiAl, derived from measurements (three are those of functionals that match molecular beams, one of them RPBE), the mean absolute error was 0.41 eV (46% of the mean size) in rev-vdW-DF2, 0.50 (55%) in r²SCAN+rVV10, 0.35 (39%) in optB88-vdW and 0.16 (18%) in RPBE. On average rev-vdW-DF2 put the 7 from the gas 0.56 eV (77%) too low, the 5 splittings on the surface 0.29 eV (31%) too low and the 3 recombinations 0.28 eV (22%) too high. In rev-vdW-DF2, 29 differences between them of over 0.2 eV (0.87 on average) were 58% off, and 86% had the right sign. So rev-vdW-DF2 missed our pass mark (0.2 eV and 25%, with differences under 50% off and 85% right in sign). RPBE met it. Trends between faces are barely tested. No measured case had a halogen, a precursor or a large ligand, or was on Mo or a silicide.", "In all 26 whole reactions that were checked against tabulated enthalpies (of metal halides, carbonyls and RuO₄), all four methods put the way from the gaseous precursor to the film too far uphill, by a mean 1.6 to 1.9 eV a molecule (47% to 57% of the mean size). Their spread doesn't show this error, and how it's shared among the steps is unknown.", "That check is of clean faces. Among spectators only two values were checked, water's binding among O on Ru and CO's barrier to burning among O on Rh (with 0.44 of a layer, against the measured 0.5), and the mean absolute error was 0.18 eV (20% of the mean size) in rev-vdW-DF2, 0.33 (37%) in r²SCAN+rVV10, 0.18 (21%) in optB88-vdW and 0.27 (30%) in RPBE. These are too few for a pass.", "A lower arrangement may exist. A fragment that is no step's reactant has seldom had such a start.", "Of 161 random states and tops on covered faces, a search twice as long from another seed found one lower by over 0.1 eV for 29 (18%), by 1.12 eV at most, and only a higher one for 25. It found one for 1 of the 2 that had none.", "In 14 random cases with no spin in the narrower cells, VASP's r²SCAN+rVV10 gave the saddles' heights over their two ends within 0.008 eV of this program's on average (1.0% of their mean size), and 0.04 eV at worst."], "outcome": "The top is a saddle that was converged on DFT's forces, with a negative curvature along its mode. DFT relaxations from its two sides gave the structures before and after it. Those could stop at 0.05 eV/Å, so either may be a shelf and no true minimum.", "top_above_the_reactants_eV": {"covered": {"rev-vdW-DF2": 0.71, "r²SCAN+rVV10": 0.76, "optB88-vdW": 0.71, "RPBE": 0.75, "range": "0.05 eV, 7% of their mean size (0.05 eV without RPBE)"}}, "top_above_the_free_molecule_eV": {"covered": {"rev-vdW-DF2": -0.92, "r²SCAN+rVV10": -0.95, "optB88-vdW": -0.98, "RPBE": 0.21, "range": "1.19 eV, 156% of their mean size (0.06 eV without RPBE)", "signs": "differ, but only by RPBE's"}}, "top_above_the_products_eV": {"covered": {"rev-vdW-DF2": 0.04, "r²SCAN+rVV10": 0.22, "optB88-vdW": -0.07, "RPBE": 0.03, "range": "0.29 eV, of values near zero (0.29 eV without RPBE)"}}, "reaction_energy_eV": {"covered": {"rev-vdW-DF2": 0.67, "r²SCAN+rVV10": 0.54, "optB88-vdW": 0.79, "RPBE": 0.72, "range": "0.25 eV, 37% of their mean size (0.25 eV without RPBE)", "signs": "agree"}, "clean": {"rev-vdW-DF2": -1.12, "r²SCAN+rVV10": -1.06, "optB88-vdW": -1.14, "RPBE": -1.23}}, "rates": {"about": "By transition-state theory, at kT/h over the highest in free energy of the top and the two sides, with no tunnelling, diffusion or count of equivalent paths. Where two fragments meet, a constant is per site, and is to be multiplied by both coverages. The adsorbate's atoms vibrate harmonically on a rigid slab, with imaginary modes and those under 50 cm⁻¹ raised to that, which understates the entropy of what is loosely bound. They leave out the layer's own vibrations and the entropy of its arrangements.", "°C": [200, 300, 400], "forward": {"rev-vdW-DF2_zero_point_change_to_the_top_eV": -0.04, "rev-vdW-DF2_prefactor_over_the_top_at_300_°C_per_s": "3.1e+12", "log10_rate_constant_per_s": {"rev-vdW-DF2": [5.3, 6.6, 7.5], "r²SCAN+rVV10": [4.9, 6.2, 7.2], "optB88-vdW": [5.1, 6.5, 7.5], "RPBE": [4.9, 6.3, 7.2], "range": [0.4, 0.4, 0.3], "range_without_RPBE": [0.4, 0.4, 0.3]}}, "backward": {"rev-vdW-DF2_zero_point_change_to_the_top_eV": 0.01, "rev-vdW-DF2_prefactor_over_the_top_at_300_°C_per_s": "3.8e+12", "log10_rate_constant_per_s": {"rev-vdW-DF2": [12.0, 12.1, 12.2], "r²SCAN+rVV10": [10.1, 10.6, 10.9], "optB88-vdW": [13.0, 13.1, 13.1], "RPBE": [12.1, 12.2, 12.3], "range": [2.9, 2.5, 2.2], "range_without_RPBE": [2.9, 2.5, 2.2]}}, "from_the_gas": {"about": "Of an ideal gas that is trapped at every collision, and then either leaves or takes this step, on 15 sites a nm².", "collisions_per_site_and_s_at_10_Pa": [6200.0, 5600.0, 5200.0], "log10_chance_per_collision": {"rev-vdW-DF2": [0.0, 0.0, 0.0], "r²SCAN+rVV10": [0.0, 0.0, 0.0], "optB88-vdW": [0.0, 0.0, 0.0], "RPBE": [-8.4, -7.8, -7.4], "range": [8.4, 7.8, 7.4], "range_without_RPBE": [0.0, 0.0, 0.0]}}}, "in_rev-vdW-DF2": {"apart": {"Co(CO)4*": "Co to 1 Si", "Co(CO)3*": "Co to 4 Si; C to 1 Si (×2)", "CO*": "C to 1 Si"}, "along_the_path": {"before": {"eV_against_the_top_on_the_structures_mesh": -0.13, "parting_Co1–C2_Å": 2.13, "bonded": "Co to 2 Si; C to 1 Si"}, "top": {"eV_against_the_top_on_the_structures_mesh": 0.0, "parting_Co1–C2_Å": 3.03, "bonded": "Co to 2 Si; C to 1 Si"}, "after": {"eV_against_the_top_on_the_structures_mesh": -0.01, "parting_Co1–C2_Å": 3.36, "bonded": "Co to 2 Si; C to 1 Si"}}, "at_the_top": {"bonds_to_the_slab_Å": {"Co1–Si(l)": [2.47, 2.47], "C2–Si(l)": [1.9]}, "own_bonds_Å": {"C2–O3": 1.16, "Co1–C4": 1.77, "C4–O5": 1.16, "Co1–C6": 1.77, "C6–O7": 1.16, "Co1–C8": 1.79, "C8–O9": 1.15}, "bader_charge_e": -0.68, "bader_charges_e": {"Co1": 0.4, "C2": 0.58, "O3": -1.04, "C4": 0.89, "O5": -1.11, "C6": 0.89, "O7": -1.11, "C8": 0.92, "O9": -1.11}, "work_function_eV": {"the_layer_alone": 5.13, "with_it": 5.17}, "wavenumbers_cm-1": "46i 21 47 54 60 77 85 99 101 114 150 240 304 341 352 360 396 461 479 495 523 536 544 1924 1972 1981 2020", "structure_Å": "Co1 0.00 0.00 4.46; C2 -2.60 1.54 4.27; O3 -3.03 1.83 5.31; C4 -1.34 -0.81 5.28; O5 -2.17 -1.35 5.88; C6 0.09 1.56 5.29; O7 0.18 2.54 5.90; C8 1.41 -0.85 5.16; O9 2.20 -1.34 5.85; Si(l) 1.05 1.34 2.67; Si(l) -0.62 -1.57 2.67; Si(l) -2.63 1.52 2.38"}}, "notes": ["On the clean face's lowest proposed path DFT found no saddle, as it only falls towards the products, so there is no top to compare.", "Where a top lies below the reactants or the products, the barrier is only the rise to the higher of those."], "doubts": ["Some of these results are doubtful; see the notes after them."], "notes_on_the_results": {"doubts": ["In rev-vdW-DF2 3 of 5 starts of Co(CO)3* on the clean face didn't stay as they were. The lowest of those became Co(CO)2* + CO*, 0.51 eV below the given state, which may be short-lived."]}, "run_times": ["a search for a fragment's layers with the learned potential PET-MAD (134 atoms): 4,875 s on 16 vCPUs (AMD EPYC).", "anneals by molecular dynamics, and relaxations with a learned potential, and not DFT (126 atoms): 145 s on one shared H100.", "relaxations with a learned potential, and not DFT (126 atoms): 2 s on one shared H100.", "rev-vdW-DF2 relaxation of a slab in our DFT code, 3 runs (126 atoms): 55 to 170 s each on 16 vCPUs (AMD EPYC, Intel Xeon).", "rev-vdW-DF2 single point on a slab in our DFT code, with a search for lower electronic states, 4 runs (126 to 135 atoms): 33 to 470 s each on 16 vCPUs (AMD EPYC).", "a search for a fragment's poses with the learned potential PET-MAD (135 atoms): 1,486 s on 16 vCPUs (AMD EPYC).", "a search for a step's saddles with the learned potential PET-MAD (135 atoms): 2,420 s on 16 vCPUs (AMD EPYC).", "rev-vdW-DF2 search for a saddle and its ends in our DFT code, with the learned potential PET-MAD choosing the steps (135 atoms): 1,085 s on 16 vCPUs (Intel Xeon).", "r²SCAN+rVV10 single point on a slab in our DFT code, with a search for lower electronic states, 2 runs (126 to 135 atoms): 220 to 476 s each on 16 vCPUs (AMD EPYC, Intel Xeon).", "optB88-vdW single point on a slab in our DFT code, with a search for lower electronic states, 2 runs (126 to 135 atoms): 64 to 141 s each on 16 vCPUs (AMD EPYC, Intel Xeon).", "RPBE single point on a slab in our DFT code, with a search for lower electronic states, 2 runs (126 to 135 atoms): 60 to 293 s each on 16 vCPUs (AMD EPYC, Intel Xeon).", "rev-vdW-DF2 force constants of an adsorbate by finite differences in our DFT code, 2 runs (135 atoms): 1,300 to 2,385 s each on 16 vCPUs (Intel Xeon)."]}